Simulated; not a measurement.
{"step": "MoO2Br2* → MoOBr2* + O*", "covered_by": "O*, 15 in the cell, or 12.1 a nm²", "face": "tetragonal MoSi₂(112)", "about": "Part of a network of reactions for the thermal atomic layer deposition of MoSi2 on itself. The slab was cut from the crystal at rev-vdW-DF2's lattice (a = 3.215, c = 7.867 Å), and is 8.3 Å thick, with its lowest 57% of atoms held and Si outermost. In rev-vdW-DF2 it had the lowest surface energy of 19 endings of 9 low-index faces that aren't polar, each in its smallest cell, at chemical potentials midway between those of the film's equilibria with its two neighbouring solids. In rev-vdW-DF2's tests of this slab with Cl, CO and an adatom, a finer k-mesh than the energies' moved an energy of adsorption by up to 0.02 eV (1.8%), a wider cell (where the site was the same) by 0.03 eV (2.3%), and more held layers by 0.09 eV (7.4%), where the percentages are of those energies' mean size. Its outer atoms shift off their symmetric places, in patterns that lie within 0.02 eV a cell of one another. The film is taken to be this form of the crystal, though it may grow in another, or be amorphous.", "method": "Plane-wave PAW DFT in our DFT code. rev-vdW-DF2 made the structures and vibrations, from starts that learned potentials proposed, and r²SCAN+rVV10, optB88-vdW and RPBE are single points on those structures. optB88-vdW is close kin to rev-vdW-DF2, so their agreement shows little. RPBE has no dispersion, so it binds large fragments too weakly, to the slab and to each other. A star marks what is adsorbed. Energies are electronic, with no zero-point energy unless they say so. PET-MAD ran with D3 dispersion. The slab is Mo24Si60, with its lowest 48 atoms held, in a cell of 1.24 nm² by 27.5 Å, with a dipole correction. Its k-mesh is 2×2 shifted for structures and 3×3 for energies, which are extrapolated from a Gaussian smearing of 0.2 eV. Each energy had a search for lower electronic states. rev-vdW-DF2's also tested for a magnet, and the other methods have spin only where it found one. In a bond or a structure the slab's atoms are marked (s) and the layer's (l), and z is from the slab's highest atom under the layer alone. Atoms count as bonded within 1.22 times the sum of their covalent radii plus 0.1 Å, and hollows of different stacking aren't told apart. Wavenumbers are with the slab held still, so by the reduced mass the stretch of a bond to one of its atoms is too low, by up to about half where that atom is much the lighter. The layer is held still too, so the stretch of a heavy atom's bond to one of its light atoms can be several times too low. The layer's copies are spectators, and whatever the equation names is added to them. Every structure has that same count, which stay whole on the slab but are arranged anew, and its energy is taken against the layer alone, as its own search arranged it, which needn't be the lowest way. What is added can squeeze the spectators into the rest of a small cell, which can cost more than on a wide face at this coverage. Only a metal atom that is added, bare or in a complex, may bond to spectators, and not if one of its ligands is their like. Any other bond to one counts as another species, and so as another step. Whether such a layer would form, or last at a process's temperature, isn't tested here. Each reactant and product is at its lowest found, in a cell of its own with the whole layer. But MoO2Br2* was sought by landing the free molecule, so a lower form may lie behind a barrier. A path may pass through such a form, and the values still count from the given one.", "the_layer_alone_in_rev-vdW-DF2": {"copies_by_their_bonds": {"O to 2 Si": 9, "O to 1 Mo and 2 Si": 6}, "it_rebuilds_the_face": "It moves atoms of the slab by up to about 1.5 Å."}, "search": "The learned potential PET-MAD began 18 scans and 40 guesses with the bonds half made, tried tops in 64 further arrangements of the spectators, and refined the lowest. DFT tried 1 of its lowest paths, and a lower one may exist. Moves between sites, of the spectators too, are taken to be faster than the step.", "known_errors": ["Against 15 barriers of small molecules on Ru, Rh, Ir and NiAl, derived from measurements (three are those of functionals that match molecular beams, one of them RPBE), the mean absolute error was 0.41 eV (46% of the mean size) in rev-vdW-DF2, 0.50 (55%) in r²SCAN+rVV10, 0.35 (39%) in optB88-vdW and 0.16 (18%) in RPBE. On average rev-vdW-DF2 put the 7 from the gas 0.56 eV (77%) too low, the 5 splittings on the surface 0.29 eV (31%) too low and the 3 recombinations 0.28 eV (22%) too high. In rev-vdW-DF2, 29 differences between them of over 0.2 eV (0.87 on average) were 58% off, and 86% had the right sign. So rev-vdW-DF2 missed our pass mark (0.2 eV and 25%, with differences under 50% off and 85% right in sign). RPBE met it. Trends between faces are barely tested. No measured case had a halogen, a precursor or a large ligand, or was on Mo or a silicide.", "In all 26 whole reactions that were checked against tabulated enthalpies (of metal halides, carbonyls and RuO₄), all four methods put the way from the gaseous precursor to the film too far uphill, by a mean 1.6 to 1.9 eV a molecule (47% to 57% of the mean size). Their spread doesn't show this error, and how it's shared among the steps is unknown.", "That check is of clean faces. Among spectators only two values were checked, water's binding among O on Ru and CO's barrier to burning among O on Rh (with 0.44 of a layer, against the measured 0.5), and the mean absolute error was 0.18 eV (20% of the mean size) in rev-vdW-DF2, 0.33 (37%) in r²SCAN+rVV10, 0.18 (21%) in optB88-vdW and 0.27 (30%) in RPBE. These are too few for a pass.", "A lower arrangement may exist. A fragment that is no step's reactant has seldom had such a start.", "It found one for 1 of the 2 that had none.", "In 14 random cases with no spin in the narrower cells, VASP's r²SCAN+rVV10 gave the saddles' heights over their two ends within 0.008 eV of this program's on average (1.0% of their mean size), and 0.04 eV at worst."], "outcome": "On the lowest proposed path DFT couldn't converge this step's saddle, so the barrier is only an estimate, which may be too high or too low. The top is no stationary point: DFT relaxed it with its reacting coordinates held where PET-MAD's path was highest, and with springs on any other bond within the adsorbate that was about to part. ", "top_above_the_reactants_eV": {"clean": {"rev-vdW-DF2": 0.28, "r²SCAN+rVV10": 0.01, "optB88-vdW": 0.36, "RPBE": 0.4}}, "top_above_the_free_molecule_eV": {"clean": {"rev-vdW-DF2": -2.76, "r²SCAN+rVV10": -3.32, "optB88-vdW": -2.74, "RPBE": -1.03}}, "in_rev-vdW-DF2": {"apart": {"MoO2Br2*": "O to 1 Si", "O*": "O to 1 Mo and 2 Si"}, "at_the_top": {"bonds_to_the_slab_Å": {"Mo1–Si(s)": [2.42], "Br2–Si(s)": [2.63], "Br3–Si(s)": [2.84], "O4–Si(s)": [1.62], "O4–Mo(s)": [2.06]}, "own_bonds_Å": {"Mo1–Br2": 2.48, "Mo1–Br3": 2.46, "Mo1–O5": 1.66}, "bader_charge_e": -1.49, "bader_charges_e": {"Mo1": 1.45, "Br2": -0.41, "Br3": -0.41, "O4": -1.41, "O5": -0.71}, "work_function_eV": {"the_layer_alone": 5.82, "with_it": 5.65}, "moment_of_the_cell_μB": 0.54, "wavenumbers_cm-1": "43 52 67 74 77 97 140 156 189 218 252 293 304 761 1014", "to_the_nearest_spectators_Å": ["O4–O(l) 2.67", "O4–O(l) 2.80", "Br3–O(l) 3.06"], "structure_Å": "Mo1 0.00 0.00 2.43; Br2 -0.75 2.34 2.10; Br3 2.39 -0.60 2.34; O4 0.24 0.03 -0.20; O5 -0.90 -0.86 3.54; Si(s) -1.00 -0.82 0.39; Si(s) 0.29 3.03 -0.22; Si(s) 3.46 -0.25 -0.27; Mo(s) 0.71 1.14 -1.86; O(l) 2.63 1.21 -0.44; O(l) -2.53 -0.40 -0.28; O(l) 4.75 0.31 0.61"}}, "notes": ["MoO2Br2* is bound differently on the clean face (Mo to 1 Mo and 3 Si; Br to 1 Si; O to 1 Si (×2)), so the two faces' values are of unlike states."], "doubts": ["The barrier to getting through the layer from the gas has no estimate here, and may be what limits this step.", "Some of these results are doubtful; see the notes after them."], "notes_on_the_results": {"doubts": ["MoO2Br2*, with the layer, moves an atom of the slab by about 1.94 Å, so it doesn't simply lie on the face as that was cut.", "On PET-MAD 11 of 56 starts of MoO2Br2* broke up, so it may split where it reaches the slab, as most of those starts put it in a ready hole in the layer. Its state is only the lowest that stayed whole.", "In rev-vdW-DF2 3 of 5 starts of MoO2Br2* on the clean face didn't stay as they were.", "O*, with the layer, moves an atom of the slab by about 1.58 Å, so it doesn't simply lie on the face as that was cut.", "The top, with the layer, moves an atom of the slab by about 1.47 Å, so it doesn't simply lie on the face as that was cut."]}, "run_times": ["a search for a fragment's layers with the learned potential PET-MAD (105 atoms): 2,355 s on 16 vCPUs (AMD EPYC).", "anneals by molecular dynamics, and relaxations with a learned potential, and not DFT (99 atoms): 109 s on one shared H100.", "relaxations with a learned potential, and not DFT (99 atoms): 1 s on one shared H100.", "rev-vdW-DF2 relaxation of a slab in our DFT code, 5 runs (99 atoms): 56 to 125 s each on 16 vCPUs (AMD EPYC).", "rev-vdW-DF2 single point on a slab in our DFT code, with a search for lower electronic states, 3 runs (99 atoms): 34 to 382 s each on 16 vCPUs (AMD EPYC).", "a search for a fragment's poses with the learned potential PET-MAD (89 atoms): 1,101 s on 16 vCPUs (AMD EPYC).", "a search for a step's saddles with the learned potential PET-MAD, 2 runs (89 to 104 atoms): 2,117 to 3,473 s each on 16 vCPUs (AMD EPYC, Intel Xeon).", "a search for a fragment's poses among spectators with the learned potential PET-MAD (104 atoms): 1,011 s on 16 vCPUs (AMD EPYC).", "rev-vdW-DF2 search for a saddle and its ends in our DFT code, with the learned potential PET-MAD choosing the steps (104 atoms): 5,252 s on 16 vCPUs (AMD EPYC).", "r²SCAN+rVV10 single point on a slab in our DFT code, with a search for lower electronic states (99 atoms): 184 s on 16 vCPUs (AMD EPYC).", "optB88-vdW single point on a slab in our DFT code, with a search for lower electronic states (99 atoms): 73 s on 16 vCPUs (AMD EPYC).", "RPBE single point on a slab in our DFT code, with a search for lower electronic states (99 atoms): 50 s on 16 vCPUs (AMD EPYC).", "rev-vdW-DF2 single point on a slab in our DFT code, with a search for lower electronic states (104 atoms): 285 s on 32 vCPUs (Intel Xeon).", "r²SCAN+rVV10 single point on a slab in our DFT code, with a search for lower electronic states (104 atoms): 334 s on 32 vCPUs (AMD EPYC).", "optB88-vdW single point on a slab in our DFT code, with a search for lower electronic states (104 atoms): 184 s on 32 vCPUs (AMD EPYC).", "RPBE single point on a slab in our DFT code, with a search for lower electronic states (104 atoms): 114 s on 32 vCPUs (AMD EPYC).", "rev-vdW-DF2 force constants of an adsorbate by finite differences in our DFT code (104 atoms): 1,426 s on 16 vCPUs (Intel Xeon)."]}